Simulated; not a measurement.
{"formula": "Zn4P6N12S", "space_group": "I-43m", "property": "vacancy", "of": {"defect": "N vacancy", "charge": 0}, "method": {"name": "r²SCAN supercell, relaxed in a fixed cell", "program": "dft", "known_error": "In 25 pure metals the vacancy's energy was 0.3 eV from the measured one on average and up to 1.1 eV off, and five vacancies other than O's in compounds with a gap were 0.2 to 1.1 eV too low; no alloy or metallic compound was checked, and of magnetic compounds only two oxides, whose O vacancies were 0.3 and 0.9 eV too high."}, "notes": ["It is in a supercell of 92 atoms that repeats every 11.6 Å.", "In the compound the chemical potential of N is at most its element's, and wherever it is lower, the vacancy costs less by as much.", "Only the neutral defect was calculated, though in a crystal with a gap a charged one may cost less.", "The remaining notes are on the crystal's structure and ground state.", "The gap in r²SCAN is typically 20 to 30% too narrow, by our tests."], "structure": {"cell": {"a": 8.176}, "sites": [["Zn", "8c", 0.1658, 0.1658, 0.1658], ["P", "12d", 0.25, 0.5, 0], ["N", "24g", 0.1401, 0.1401, 0.41], ["S", "2a", 0, 0, 0]], "relaxed_in": "r²SCAN", "starting_structure": "a calculated one from the Materials Project"}, "values": {"formation_energy_with_its_atom_put_in_its_element_eV": 4.03, "the_same_with_no_atom_moved_eV": 4.27, "element_as": "N₂ molecules", "change_of_net_moment_muB": 1.0}, "ground_state": {"method": "r²SCAN", "program": "dft", "energy_above_hull_meV_per_atom": 0, "magnetic_order": "none"}, "notes_on_the_results": {"notes": ["Relaxing moves the nearest atoms: 2 P by 0.01 Å inwards.", "The crystal's gap in r²SCAN is 4.79 eV, and the vacancy leaves 1.0 electrons in it, about 2.0 eV above the valence band, and 1.0 empty states in it, about 3.1 eV above the valence band, and 2.0 empty states in it, about 4.1 eV above the valence band. Further filled levels lie up to about 0.3 eV above the valence band.", "A learned potential (PET-OMat) gave DFT its first guess, and found no other low minimum by pushing the atoms around this vacancy."]}, "run_times": {"this_property": ["The learned potential PET-OMat, relaxations of a supercell with a vacancy (91 atoms, 1 defect position): 2.0 min on 16 vCPUs (AMD EPYC).", "r²SCAN relaxation in a fixed cell, 3 runs (2×2×2 k-mesh): from 25 s (92 atoms, 5 steps) to 50 s (91 atoms, spin-polarised, 6 steps) on 16 vCPUs (AMD EPYC), summing to 1.8 min.", "r²SCAN single point, 4 runs (91 atoms, spin-polarised): from 28 s (2×2×2 k-mesh) to 57 s (16 k-points) on 16 vCPUs (AMD EPYC), summing to 2.5 min.", "r²SCAN single point, 2 runs (23 atoms): 10 s (32 k-points) and 12 s (4×4×4 k-mesh) on 4 vCPUs (AMD EPYC).", "Together these used 1.7 vCPU-hours.", "Its runs, timed or not, include those on the perfect crystal, but not any shared ones behind its element's energy."]}}